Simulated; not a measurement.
{"formula": "SrV3O7", "space_group": "Pmmn", "property": "shifts of the vibrations at Γ with pressure", "method": {"name": "harmonic modes at Γ, from force constants by displacements in r²SCAN+U, in cells with 2% less and more volume, with the shape and atoms relaxed, in the same magnetic order", "program": "The DFT code, with our own scripts for the modes and their slopes", "known_error": "We haven't tested a magnet's slopes against measurement, but in 14 insulators without moments, half of 62 measured slopes, all under 10 cm⁻¹ per GPa, were met within 0.4."}, "notes": ["A Grüneisen parameter is −d ln ν/d ln V, and a slope is that times the frequency over the bulk modulus, both at zero pressure and 0 K.", "In our tests, two codes' Grüneisen parameters differed by up to 0.15 for lines above 170 cm⁻¹, and mostly by up to 0.4 for those from 90 to 150, and none under 90 was compared. For a line near 90 cm⁻¹ that pressure softens fast, they were −5.9 and −4.4.", "Polar modes are taken at their transverse frequencies.", "Wavevectors q are in the reciprocal axes of the conventional cell.", "The remaining notes are on the crystal's structure and ground state.", "r²SCAN+U can choose the wrong magnetic order, or give one to a crystal that really has none.", "A U can give moments to a compound with one d electron that really has none, as it does the metal SrVO₃, and VO₂, whose ions really pair."], "caution": "Some of these results are doubtful; see the notes after them.", "structure": {"origin_choice": 2, "cell": {"a": 5.271, "b": 10.495, "c": 5.398}, "sites": [["Sr", "2a", 0.25, 0.25, 0.1447], ["V", "2b", 0.25, 0.75, 0.4091], ["V", "4e", 0.25, 0.0166, 0.6221], ["O", "2b", 0.25, 0.75, 0.108], ["O", "4e", 0.25, 0.0489, 0.9146], ["O", "8g", 0.0132, 0.6205, 0.5382]], "relaxed_in": "r²SCAN+U (U = 1 eV on V)", "starting_structure": "a measured one from the Crystallography Open Database"}, "values": {"highest_mode_slope_cm-1_per_GPa": -0.8, "highest_mode_gruneisen_parameter": -0.03, "least_gruneisen_parameter_of_modes_from_50_cm-1": -1.1, "modes": [{"frequency_cm-1": 77, "symmetry": "Au", "allowed_in": "neither Raman nor infrared", "gruneisen_parameter": -1.1, "slope_cm-1_per_GPa": -2.4, "kinetic_energy_and_motion": "O 62%, V 38%"}, {"frequency_cm-1": 79, "symmetry": "B2g", "allowed_in": "Raman", "gruneisen_parameter": 0.6, "slope_cm-1_per_GPa": 1.3, "kinetic_energy_and_motion": "Sr 84%"}, {"frequency_cm-1": 97, "symmetry": "B3u", "allowed_in": "infrared", "gruneisen_parameter": 1.3, "slope_cm-1_per_GPa": 3.7, "kinetic_energy_and_motion": "Sr 62%, O 29%"}, {"frequency_cm-1": 100, "symmetry": "B2u", "allowed_in": "infrared", "gruneisen_parameter": 0.3, "slope_cm-1_per_GPa": 1.0, "kinetic_energy_and_motion": "V 51%, O 48%"}, {"frequency_cm-1": 102, "symmetry": "B3g", "allowed_in": "Raman", "gruneisen_parameter": 0.3, "slope_cm-1_per_GPa": 0.8, "kinetic_energy_and_motion": "Sr 51%, O 39%"}, {"frequency_cm-1": 110, "symmetry": "Ag", "allowed_in": "Raman", "gruneisen_parameter": 0.0, "slope_cm-1_per_GPa": 0.1, "kinetic_energy_and_motion": "Sr 59%, V 24%, O 17%"}, {"frequency_cm-1": 120, "symmetry": "B2g", "allowed_in": "Raman", "gruneisen_parameter": 2.7, "slope_cm-1_per_GPa": 9.4, "kinetic_energy_and_motion": "O 67%, V 21%"}, {"frequency_cm-1": 131, "symmetry": "B3u", "allowed_in": "infrared", "gruneisen_parameter": 0.8, "slope_cm-1_per_GPa": 2.8, "kinetic_energy_and_motion": "O 79%"}, {"frequency_cm-1": 146, "symmetry": "Ag", "allowed_in": "Raman", "gruneisen_parameter": 1.8, "slope_cm-1_per_GPa": 7.8, "kinetic_energy_and_motion": "O 39%, Sr 32%, V 29%"}, {"frequency_cm-1": 154, "symmetry": "B1u", "allowed_in": "infrared", "gruneisen_parameter": 0.8, "slope_cm-1_per_GPa": 3.5, "kinetic_energy_and_motion": "Sr 70%, O 18%"}, {"frequency_cm-1": 163, "symmetry": "B2u", "allowed_in": "infrared", "gruneisen_parameter": 1.1, "slope_cm-1_per_GPa": 5.3, "kinetic_energy_and_motion": "Sr 62%, V 23%"}, {"frequency_cm-1": 177, "symmetry": "B3g", "allowed_in": "Raman", "gruneisen_parameter": 1.46, "slope_cm-1_per_GPa": 7.5, "kinetic_energy_and_motion": "O 66%, Sr 23%"}, {"frequency_cm-1": 197, "symmetry": "B1u", "allowed_in": "infrared", "gruneisen_parameter": 0.72, "slope_cm-1_per_GPa": 4.1, "kinetic_energy_and_motion": "V 61%, O 38%"}, {"frequency_cm-1": 198, "symmetry": "B3u", "allowed_in": "infrared", "gruneisen_parameter": 0.61, "slope_cm-1_per_GPa": 3.5, "kinetic_energy_and_motion": "O 78%, V 17%"}, {"frequency_cm-1": 199, "symmetry": "B3g", "allowed_in": "Raman", "gruneisen_parameter": 0.58, "slope_cm-1_per_GPa": 3.3, "kinetic_energy_and_motion": "V 56%, O 38%"}, {"frequency_cm-1": 212, "symmetry": "Au", "allowed_in": "neither Raman nor infrared", "gruneisen_parameter": -0.04, "slope_cm-1_per_GPa": -0.2, "kinetic_energy_and_motion": "O 72%, V 28%"}, {"frequency_cm-1": 213, "symmetry": "B2u", "allowed_in": "infrared", "gruneisen_parameter": 0.93, "slope_cm-1_per_GPa": 5.7, "kinetic_energy_and_motion": "O 90%"}, {"frequency_cm-1": 216, "symmetry": "Ag", "allowed_in": "Raman", "gruneisen_parameter": 0.74, "slope_cm-1_per_GPa": 4.6, "kinetic_energy_and_motion": "V 55%, O 44%"}, {"frequency_cm-1": 229, "symmetry": "B1g", "allowed_in": "Raman", "gruneisen_parameter": 2.37, "slope_cm-1_per_GPa": 15.7, "kinetic_energy_and_motion": "O 87%"}, {"frequency_cm-1": 229, "symmetry": "B2g", "allowed_in": "Raman", "gruneisen_parameter": 2.3, "slope_cm-1_per_GPa": 15.2, "kinetic_energy_and_motion": "O 87%"}, {"frequency_cm-1": 260, "symmetry": "B3g", "allowed_in": "Raman", "gruneisen_parameter": 0.62, "slope_cm-1_per_GPa": 4.7, "kinetic_energy_and_motion": "O 47%, V 37%, Sr 16%"}, {"frequency_cm-1": 264, "symmetry": "B2g", "allowed_in": "Raman", "gruneisen_parameter": 0.64, "slope_cm-1_per_GPa": 4.9, "kinetic_energy_and_motion": "O 73%, V 24%"}, {"frequency_cm-1": 268, "symmetry": "B1u", "allowed_in": "infrared", "gruneisen_parameter": 0.62, "slope_cm-1_per_GPa": 4.8, "kinetic_energy_and_motion": "V 56%, O 43%"}, {"frequency_cm-1": 272, "symmetry": "Ag", "allowed_in": "Raman", "gruneisen_parameter": 0.19, "slope_cm-1_per_GPa": 1.5, "kinetic_energy_and_motion": "V 53%, O 39%"}, {"frequency_cm-1": 282, "symmetry": "B2u", "allowed_in": "infrared", "gruneisen_parameter": 1.37, "slope_cm-1_per_GPa": 11.2, "kinetic_energy_and_motion": "O 82%"}, {"frequency_cm-1": 296, "symmetry": "B1g", "allowed_in": "Raman", "gruneisen_parameter": 0.46, "slope_cm-1_per_GPa": 3.9, "kinetic_energy_and_motion": "O 89%"}, {"frequency_cm-1": 297, "symmetry": "B1u", "allowed_in": "infrared", "gruneisen_parameter": 1.0, "slope_cm-1_per_GPa": 8.5, "kinetic_energy_and_motion": "O 73%, V 23%"}, {"frequency_cm-1": 320, "symmetry": "B2g", "allowed_in": "Raman", "gruneisen_parameter": 0.41, "slope_cm-1_per_GPa": 3.8, "kinetic_energy_and_motion": "O 53%, V 47%"}, {"frequency_cm-1": 323, "symmetry": "B3u", "allowed_in": "infrared", "gruneisen_parameter": 0.02, "slope_cm-1_per_GPa": 0.2, "kinetic_energy_and_motion": "O 79%, V 21%"}, {"frequency_cm-1": 325, "symmetry": "Au", "allowed_in": "neither Raman nor infrared", "gruneisen_parameter": 0.19, "slope_cm-1_per_GPa": 1.7, "kinetic_energy_and_motion": "O 100%"}, {"frequency_cm-1": 334, "symmetry": "B3g", "allowed_in": "Raman", "gruneisen_parameter": 0.3, "slope_cm-1_per_GPa": 2.9, "kinetic_energy_and_motion": "O 49%, V 48%"}, {"frequency_cm-1": 344, "symmetry": "Ag", "allowed_in": "Raman", "gruneisen_parameter": 0.34, "slope_cm-1_per_GPa": 3.3, "kinetic_energy_and_motion": "V 63%, O 37%"}, {"frequency_cm-1": 344, "symmetry": "B3g", "allowed_in": "Raman", "gruneisen_parameter": 0.31, "slope_cm-1_per_GPa": 3.0, "kinetic_energy_and_motion": "O 63%, V 37%"}, {"frequency_cm-1": 376, "symmetry": "B3u", "allowed_in": "infrared", "gruneisen_parameter": 0.34, "slope_cm-1_per_GPa": 3.7, "kinetic_energy_and_motion": "V 60%, O 40%"}, {"frequency_cm-1": 394, "symmetry": "B3g", "allowed_in": "Raman", "gruneisen_parameter": 0.08, "slope_cm-1_per_GPa": 0.9, "kinetic_energy_and_motion": "V 52%, O 47%"}, {"frequency_cm-1": 396, "symmetry": "B2u", "allowed_in": "infrared", "gruneisen_parameter": 0.31, "slope_cm-1_per_GPa": 3.5, "kinetic_energy_and_motion": "O 50%, V 50%"}, {"frequency_cm-1": 400, "symmetry": "B1g", "allowed_in": "Raman", "gruneisen_parameter": 0.0, "slope_cm-1_per_GPa": 0.0, "kinetic_energy_and_motion": "O 55%, V 45%"}, {"frequency_cm-1": 421, "symmetry": "Ag", "allowed_in": "Raman", "gruneisen_parameter": 0.06, "slope_cm-1_per_GPa": 0.8, "kinetic_energy_and_motion": "O 84%, V 16%"}, {"frequency_cm-1": 423, "symmetry": "B2g", "allowed_in": "Raman", "gruneisen_parameter": 0.04, "slope_cm-1_per_GPa": 0.5, "kinetic_energy_and_motion": "O 62%, V 38%"}, {"frequency_cm-1": 435, "symmetry": "Au", "allowed_in": "neither Raman nor infrared", "gruneisen_parameter": 0.39, "slope_cm-1_per_GPa": 4.9, "kinetic_energy_and_motion": "O 94%"}, {"frequency_cm-1": 450, "symmetry": "B1g", "allowed_in": "Raman", "gruneisen_parameter": 0.26, "slope_cm-1_per_GPa": 3.4, "kinetic_energy_and_motion": "O 86%"}, {"frequency_cm-1": 464, "symmetry": "B2u", "allowed_in": "infrared", "gruneisen_parameter": 0.06, "slope_cm-1_per_GPa": 0.8, "kinetic_energy_and_motion": "O 57%, V 43%"}, {"frequency_cm-1": 491, "symmetry": "B3u", "allowed_in": "infrared", "gruneisen_parameter": 0.32, "slope_cm-1_per_GPa": 4.6, "kinetic_energy_and_motion": "O 96%"}, {"frequency_cm-1": 496, "symmetry": "B1u", "allowed_in": "infrared", "gruneisen_parameter": -0.06, "slope_cm-1_per_GPa": -0.8, "kinetic_energy_and_motion": "O 77%, V 22%"}, {"frequency_cm-1": 516, "symmetry": "B2g", "allowed_in": "Raman", "gruneisen_parameter": 0.28, "slope_cm-1_per_GPa": 4.2, "kinetic_energy_and_motion": "O 62%, V 38%"}, {"frequency_cm-1": 518, "symmetry": "Au", "allowed_in": "neither Raman nor infrared", "gruneisen_parameter": 0.45, "slope_cm-1_per_GPa": 6.7, "kinetic_energy_and_motion": "O 72%, V 28%"}, {"frequency_cm-1": 542, "symmetry": "B1g", "allowed_in": "Raman", "gruneisen_parameter": 0.45, "slope_cm-1_per_GPa": 7.1, "kinetic_energy_and_motion": "O 82%, V 18%"}, {"frequency_cm-1": 546, "symmetry": "B3u", "allowed_in": "infrared", "gruneisen_parameter": 0.41, "slope_cm-1_per_GPa": 6.5, "kinetic_energy_and_motion": "O 69%, V 31%"}, {"frequency_cm-1": 558, "symmetry": "B2u", "allowed_in": "infrared", "gruneisen_parameter": 0.24, "slope_cm-1_per_GPa": 3.9, "kinetic_energy_and_motion": "O 56%, V 44%"}, {"frequency_cm-1": 562, "symmetry": "B3g", "allowed_in": "Raman", "gruneisen_parameter": 0.23, "slope_cm-1_per_GPa": 3.8, "kinetic_energy_and_motion": "O 92%"}, {"frequency_cm-1": 583, "symmetry": "B2g", "allowed_in": "Raman", "gruneisen_parameter": 0.34, "slope_cm-1_per_GPa": 5.7, "kinetic_energy_and_motion": "O 87%"}, {"frequency_cm-1": 583, "symmetry": "Ag", "allowed_in": "Raman", "gruneisen_parameter": 0.22, "slope_cm-1_per_GPa": 3.6, "kinetic_energy_and_motion": "O 94%"}, {"frequency_cm-1": 660, "symmetry": "B2u", "allowed_in": "infrared", "gruneisen_parameter": 0.24, "slope_cm-1_per_GPa": 4.7, "kinetic_energy_and_motion": "O 94%"}, {"frequency_cm-1": 663, "symmetry": "B1u", "allowed_in": "infrared", "gruneisen_parameter": 0.13, "slope_cm-1_per_GPa": 2.4, "kinetic_energy_and_motion": "O 88%"}, {"frequency_cm-1": 696, "symmetry": "Ag", "allowed_in": "Raman", "gruneisen_parameter": 0.43, "slope_cm-1_per_GPa": 8.7, "kinetic_energy_and_motion": "O 95%"}, {"frequency_cm-1": 697, "symmetry": "B3g", "allowed_in": "Raman", "gruneisen_parameter": 0.47, "slope_cm-1_per_GPa": 9.6, "kinetic_energy_and_motion": "O 84%, V 16%"}, {"frequency_cm-1": 720, "symmetry": "B1u", "allowed_in": "infrared", "gruneisen_parameter": 0.47, "slope_cm-1_per_GPa": 9.7, "kinetic_energy_and_motion": "O 80%, V 20%"}, {"frequency_cm-1": 940, "symmetry": "Ag", "allowed_in": "Raman", "gruneisen_parameter": -0.11, "slope_cm-1_per_GPa": -3.1, "kinetic_energy_and_motion": "O 75%, V 25%; stretches V–O"}, {"frequency_cm-1": 948, "symmetry": "B1u", "allowed_in": "infrared", "gruneisen_parameter": -0.15, "slope_cm-1_per_GPa": -4.0, "kinetic_energy_and_motion": "O 75%, V 25%; stretches V–O"}, {"frequency_cm-1": 967, "symmetry": "B2u", "allowed_in": "infrared", "gruneisen_parameter": 0.03, "slope_cm-1_per_GPa": 0.9, "kinetic_energy_and_motion": "O 76%, V 24%; stretches V–O"}, {"frequency_cm-1": 984, "symmetry": "B1u", "allowed_in": "infrared", "gruneisen_parameter": -0.04, "slope_cm-1_per_GPa": -1.1, "kinetic_energy_and_motion": "O 76%, V 24%; stretches V–O"}, {"frequency_cm-1": 1002, "symmetry": "B3g", "allowed_in": "Raman", "gruneisen_parameter": 0.03, "slope_cm-1_per_GPa": 1.0, "kinetic_energy_and_motion": "O 75%, V 25%; stretches V–O"}, {"frequency_cm-1": 1018, "symmetry": "Ag", "allowed_in": "Raman", "gruneisen_parameter": -0.03, "slope_cm-1_per_GPa": -0.8, "kinetic_energy_and_motion": "O 74%, V 26%; stretches V–O"}], "bulk_modulus_GPa": 35, "percent_change_of_axes_for_1_percent_of_volume": {"a": 0.08, "b": -0.03, "c": 0.95}}, "ground_state": {"method": "r²SCAN+U", "program": "dft", "energy_above_hull_meV_per_atom": 10, "magnetic_order": "antiferromagnetic"}, "notes_on_the_results": {"notes": ["Those differ slightly, which adds to the error of any difference between the runs, and can by itself fail a check.", "Its harmonic spectrum, by frozen waves, has a mode of 24i cm⁻¹ at q = (0, 0, 1/2), so the crystal may distort at 0 K, and all of this is for the undistorted structure."]}, "run_times": {"this_property": ["r²SCAN+U relaxation in a fixed cell, 6 runs (22 atoms, 144 k-points, spin-polarised): from 24 s (1 step) to 71 s (5 steps) on 16 vCPUs (AMD EPYC), summing to 5.1 min.", "r²SCAN+U finite-difference Γ-point phonons with their ground state, 2 runs (22 atoms, 48 k-points, spin-polarised): 6.3 to 7.0 min each on 16 vCPUs (AMD EPYC).", "r²SCAN+U finite-difference Γ-point phonons with their ground state (22 atoms, 48 k-points, spin-polarised): 2.1 min on one H100 GPU.", "Together these used 4.9 vCPU-hours and 2.1 min of an H100."]}}